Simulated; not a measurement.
{"formula": "BiF3", "space_group": "Imm2", "property": "point defect", "of": {"defect": "F vacancy", "site": ["F", "2b", 0, 0.5, 0.2485]}, "method": {"name": "r²SCAN+rVV10 supercell at one k-point, searched from several starting structures in PBEsol, corrected for its size, and set against HSE06's band edges", "program": "VASP 6.6.1, with our DFT code for the band edges and the permittivity, and pydefect 0.10.1 for the correction", "known_error": "Seven anion vacancies' levels were 0.6 eV from measured ones on average; formation energies were 0.5 eV off for Schottky and Frenkel pairs, nearly all in halides, and a like calculation of neutral oxygen vacancies was 0.8 eV off."}, "notes": ["Charges from +1 to −1 were calculated, in a supercell of 52 atoms whose images lie 9.6 Å apart. There, at one mean-value k-point, away from Γ, VASP relaxed seven defect structures with PBEsol, and then, with r²SCAN+rVV10, the best at each charge that the defect held. A relaxation stops, often at its first step in the second functional, once it is predicted to gain under 4 meV more in the first or 8 meV in the second, and that gain is counted. One that runs out of steps may have up to 50 meV left. The size correction (after Kumagai and Oba) uses a static permittivity of 8 to 61 by axis. Of two sites it is on the one that is lowest at a charge of +1, by 0.04 eV in PBEsol. Its other charges were started only there, and on another site its levels may differ.", "The remaining notes are on the crystal's structure and ground state.", "Without spin–orbit coupling, the gap in r²SCAN+rVV10 of a compound of Pb, Bi or Po can be far wider than the real one, as it is in PbTe and Bi₂Te₃.", "With spin–orbit coupling a gap in r²SCAN+rVV10 is usually too narrow, so it needn't be nearer the real one than the gap without."], "caution": "Some of these results are doubtful; see the notes after them.", "values": {"stable_charges": null, "transition_levels": null, "formation_energy_with_fermi_level_at_valence_band_top_eV": null, "formation_energy_with_fermi_level_in_mid_gap_eV": null}, "structure": {"cell": {"a": 3.85, "b": 6.178, "c": 4.711}, "sites": [["Bi", "2a", 0, 0, 0], ["F", "2b", 0, 0.5, 0.2485], ["F", "4d", 0, 0.2734, 0.7073]], "relaxed_in": "r²SCAN+rVV10", "starting_structure": "a calculated one from the Alexandria database"}, "ground_state": {"method": "r²SCAN+rVV10", "program": "our DFT code", "energy_above_hull_meV_per_atom": 55, "magnetic_order": "none"}, "notes_on_the_results": {"notes": ["The band edges are HSE06's, by our DFT code, 6.6 eV apart. Aligned by the mean electrostatic potential, HSE06's valence-band top lies 0.74 eV below r²SCAN+rVV10's, and its conduction-band bottom 0.37 eV above r²SCAN+rVV10's, whose gap is 5.48 eV with the supercell's settings. These values leave out spin–orbit coupling, which narrows the ground state's gap by 0.91 eV. Unless it is said below, a deep level stays put while those edges move, so its depth changes by that edge's shift.", "The defect's levels aren't settled, since at a charge of −1 the whole cell rearranged. Started from the same rearrangement, the perfect supercell gains nothing that matters in PBEsol, so the rearrangement is the defect's own, and reaches too far for this cell.", "The study goes on without counting those runs of the defect, so none of the numbers below is settled. As the Fermi level rises through the gap, the defect's charge goes from +1 to −1. (+1/−1) lies 5.07 eV above the valence-band top and 1.51 eV below the conduction-band bottom. It takes more than one electron at once (negative U), and there the charge 0 lies 0.32 eV higher. A missing state could only deepen the donor level.", "At a charge of +1, its 2 nearest Bi (at first 2.26 Å away) move about 0.2 Å outwards, and its 6 nearest F (at first 2.57 Å away) move by 0.1 to 0.4 Å inwards. At a charge of −1, its 2 nearest Bi (at first 2.26 Å away) move about 0.35 Å inwards, and its 6 nearest F (at first 2.57 Å away) move by up to 0.2 Å outwards and 0.1 Å inwards.", "Formation energy, not settled: −0.61 eV with the Fermi level in mid-gap (−3.90 eV at the valence-band top and −0.34 eV at the conduction-band bottom), under the conditions of growth that favour the defect most, with a chemical potential, counted from the element at 0 K, of −3.49 eV for F, in equilibrium with elemental Bi. Under the conditions that favour it least, it costs 2.40 eV more. Where the energy is below zero, the defect would form until it had moved the Fermi level.", "At a charge of −1 the defect can capture a hole from the valence-band top, which frees 4.75 eV. Its luminescence isn't settled, since its levels aren't, so these numbers are only for information. The atoms then move, by 9.7 amu^½ Å in mass-weighted distance, and give 1.59 eV to phonons, so the emission peaks at 3.16 eV. Of that relaxation, 0.58 eV is the correction for the cell's size, mostly for the ions' polarisation beyond it. The motion and its forces are only those within the cell. By the forces that set off that motion, the phonons' mean energy is 29 meV, and so the Huang–Rhys factor is 55. That makes the band 0.50 eV wide at half its height in the cold, and 0.71 eV at 300 K. The two states' parabolas cross 1.6 eV up, which is the classical barrier to capture without light. Any error in HSE06's gap passes into these energies. This capture is at the level (0/−1), 4.75 eV above the valence-band top and 1.83 eV below the conduction-band bottom. That isn't among the levels above, since the state at a charge of 0 misses being stable by 0.32 eV where it comes nearest. In that state, with one unpaired electron and 75% of the atoms' spin on one Bi, its 2 nearest Bi (at first 2.26 Å away) move by up to 0.2 Å outwards and 0.2 Å inwards, and its 6 nearest F (at first 2.57 Å away) move by up to 0.1 Å outwards and 0.3 Å inwards.", "At a charge of −1 at least one starting structure didn't settle, or rearranged the whole cell, and is left out.", "These further numbers aren't settled. Another state at a charge of −1 isn't counted, since the whole cell rearranged. If it is counted, then by r²SCAN+rVV10's own states, at +1, 0 and −1, (+1/−1) lies 1.53 eV below the conduction-band bottom.", "The remaining notes are on the crystal's structure and ground state.", "The crystal lies 55 meV per atom above another structure of this formula, one from the Materials Project in space group Pnma."]}, "run_times": {"this_property": ["Our DFT code, r²SCAN single point, 2 runs (4 atoms): 4 s (144 k-points) and 7 s (640 k-points) on 4 vCPUs (AMD EPYC).", "Our DFT code, r²SCAN single point with band energies, 3 runs (4 atoms): from 6 s (144 k-points, bands at 42 k-points) to 9 s (144 k-points, bands at 183 k-points) on 4 vCPUs (AMD EPYC), summing to 22 s.", "Our DFT code, HSE06 single point with band energies (4 atoms, 108 k-points, bands at 5 k-points): 18 s on 16 vCPUs (AMD EPYC).", "Our DFT code, r²SCAN DFPT Γ-point phonons, permittivity and Born charges with their ground state (4 atoms, 144 k-points, further k-points of its own for the field's response): 11 s on 4 vCPUs (AMD EPYC).", "pydefect, finite-size charge corrections, 8 runs: 2 to 3 s each on 4 vCPUs (AMD EPYC), summing to 18 s.", "Its runs, timed or not, include those on the perfect crystal, and any on an element, but not those behind its hull of competing phases."]}}